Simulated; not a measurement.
{"compound": "Y(C12H19N2)3", "formula": "C36H57N6Y", "g_per_mol": 662.8, "ligands_with_charges_guessed_from_their_bond_lengths": {"C12H19N2": "CC(C)N=C(C#CC1CC1)[N-]C(C)C, bound by 2 N in the start"}, "crystal": "This packing is hypothetical. The start is the measured structure of Ho(C12H19N2)3 (at 153 K, Sroor et al., 2015, doi:10.1039/C5NJ00555H; COD 7054823), with its Ho replaced by Y. A real crystal of the compound, if there is one, may pack or join in another way, which would probably make it less volatile. Some of its sites were disordered, and only one of each was kept. As it's used here, it's in P-1 and is made of molecules, with 2 C36H57N6Y in a primitive cell.", "method": "Plane-wave PAW DFT in VASP 6.6.1, at 520 eV, without spin–orbit coupling. rev-vdW-DF2 relaxed the crystal, with its cell and in its starting symmetry unless a mode at Γ proved clearly unstable, and the free molecule. r²SCAN-D4, r²SCAN+rVV10 and, in all but the dearest crystals, PBE0-D4 are single points on those structures. The compound is taken to stay this crystal and to evaporate whole: melting, other crystal forms, the loss of a ligand and decomposition weren't calculated, so a value doesn't show that it can be sublimed. Each molecule is in a cube that keeps it over 9 Å from its images, with a dipole correction. The crystal's k-mesh is 2×2×1 for its energies, in a primitive cell of 9.7×12.9×16.8 Å, and repeats over at least 10.5 Å for its relaxation. PBE0's exact exchange is cut off at 7 Å in both phases. No larger or smaller molecule was tried in the vapour. Its vibrations weren't calculated, so it has no vapour pressure, and the crystal's stability is untested.", "known_errors": ["In a check against measurements, rev-vdW-DF2 met our marks for enthalpies and temperatures, but missed our mark for changes between like compounds. They're mostly halides, carbonyls, cyclopentadienyls and β-diketonates, with no amide or alkoxide. Some vibrations, single points and gases' shapes were redone after its first scores.", "On 69 measured crystals the enthalpy's mean error was 13% in rev-vdW-DF2, 13% in r²SCAN-D4, 19% in r²SCAN+rVV10 and 11% in PBE0-D4, with biases of +8%, +3%, +17% and +3%. Part of that is the measurements', as two of one compound differ by 13% on average, in the 39 that have several. In rev-vdW-DF2 the change between 92 like pairs was off by 14 kJ/mol (81% of its mean size), with the right sign in 40 of the 53 changes of 10 kJ/mol or more.", "On 29, the kelvins at which a measured pressure is reached were off by 8%, 12%, 8% and 12%, in that order of methods, and the pressures by a mean 1.0, 1.6, 1.0 and 1.7 powers of ten. For the 16 metal-organics, hypothetical packings included, log10 of the calculated pressure over the measured one averaged +1.2, +1.9, +0.1 and +2.4, and 9 M(acac)3's entropies of sublimation were 12 to 20% too high, which r²SCAN+rVV10's high enthalpies offset.", "Hypothetical packings were off by 24% in 25 enthalpies and 15% in 6 temperatures, in rev-vdW-DF2. The worst temperature, ZrBr4's, was off by -44%.", "A second DFT program, our DFT code, repeated 44 early crystals' static energies on the same structures. It differed by a mean 1.5% in r²SCAN+rVV10, but was always lower in rev-vdW-DF2: by 4 to 7% for compounds with carbon, and by up to 18% for halides.", "In small crystals, 680 eV (six tested) or finer grids (five) moved the static energies by 0.6% at most. Another 3 Å on the least vacuum and the mesh's least repeat (eleven) moved them by up to 0.3%, or 2% in SbI3. A larger cell for the vibrations moved six crystals' entropies by up to 1.6%, and their lowest optical modes by up to 7%, but in 39 whose first cell had forces of over 0.04 eV/Å it moved the entropy by up to 6%, and in 17 of those a low mode by 10 to 58%. ", "For a random 30 early molecules of over 35 atoms, a longer search of the gas's shapes, from another seed, gained at most 0.6 kJ/mol (0.3% of the static energy). "], "spin": {"net_unpaired_electrons": "0", "about": "No other spin of the crystal's own molecule was calculated."}, "sublimation": [{"change": "Y(C12H19N2)3, crystal → Y(C12H19N2)3, gas", "static_energy_kJ_per_mol": {"rev-vdW-DF2": 204.2, "r²SCAN-D4": 176.4, "r²SCAN+rVV10": 208.3, "PBE0-D4": 165.7, "range": "42.6 kJ/mol, 23% of their mean size"}, "enthalpy_at_298_K_kJ_per_mol_guessed_as_2RT_less": {"rev-vdW-DF2": 199.2, "r²SCAN-D4": 171.4, "r²SCAN+rVV10": 203.3, "PBE0-D4": 160.8, "range": "42.5 kJ/mol, 23% of their mean size"}}], "parts_of_the_first_static_energy_kJ_per_mol": {"parting_the_rigid_molecules_in_rev-vdW-DF2": 223.0, "their_relaxing_in_the_gas_in_rev-vdW-DF2": -18.8, "the_D4_term_of_r²SCAN-D4": 127.4, "the_D4_term_of_PBE0-D4": 204.6}, "in_rev-vdW-DF2": {"mean_bonds_Å": {"relaxed_crystal": {"Y–N": 2.374}, "gas": {"Y–N": 2.367}}, "crystal": {"density_g_per_cm3": 1.192, "short_contacts_between_molecules_Å": {"C···H": 2.67, "H···H": 2.14, "C···C": 3.45}, "space_group": "P-1", "hall_symbol": "-P 1", "cell_Å_and_degrees": [9.672, 12.929, 16.824, 101.28, 104.275, 108.4], "fractional_sites": "Y 0.5382 0.8182 0.7197; N 0.7343 0.9739 0.7078; N 0.7259 0.9683 0.8414; N 0.3263 0.8737 0.6836; N 0.3603 0.7528 0.5779; N 0.6558 0.6848 0.7293; N 0.4386 0.6547 0.7669; C 0.0423 0.2179 0.8593; C 0.0234 0.7992 0.4858; C 0.6170 0.4527 0.8066; C 0.9312 0.1274 0.8306; C 0.1360 0.8031 0.5404; C 0.5761 0.5264 0.7856; C 0.6524 0.0699 0.6049; C 0.8126 0.9552 0.5793; C 0.7298 0.1000 0.9707; C 0.7487 0.9100 0.9713; C 0.2563 0.9603 0.8023; C 0.3501 0.0728 0.7068; C 0.2253 0.5483 0.5013; C 0.4357 0.6727 0.4589; C 0.9169 0.7226 0.8239; C 0.8650 0.7279 0.6709; C 0.3338 0.6469 0.8857; C 0.1594 0.5713 0.7309; C 0.2729 0.3790 0.9808; C 0.3346 0.3330 0.9143; C 0.8628 0.7235 0.3277; C 0.7538 0.6843 0.3751; C 0.7922 0.3463 0.7896; C 0.8513 0.4169 0.8817; C 0.1683 0.3259 0.8875; C 0.8962 0.7950 0.4190; C 0.6784 0.3724 0.8311; C 0.7807 0.0330 0.6475; C 0.7899 0.0108 0.9349; C 0.2585 0.9543 0.7111; C 0.3030 0.6677 0.4941; C 0.8003 0.6703 0.7322; C 0.3153 0.5877 0.7931; C 0.7962 0.0226 0.7931; C 0.2747 0.8097 0.6010; C 0.5546 0.6218 0.7604; H 0.6823 0.1117 0.5569; H 0.6322 0.1296 0.6527; H 0.5436 0.9945 0.5725; H 0.9153 0.9377 0.6072; H 0.8312 0.9955 0.5288; H 0.7134 0.8729 0.5492; H 0.7588 0.1724 0.9440; H 0.6030 0.0615 0.9537; H 0.7808 0.1334 0.0412; H 0.6222 0.8688 0.9544; H 0.7904 0.8457 0.9444; H 0.8006 0.9380 0.0417; H 0.1941 0.8753 0.8065; H 0.3752 0.9939 0.8479; H 0.1986 0.0171 0.8221; H 0.4723 0.1013 0.7467; H 0.3042 0.1359 0.7311; H 0.3464 0.0709 0.6405; H 0.3115 0.5267 0.5440; H 0.1758 0.4831 0.4381; H 0.1321 0.5453 0.5286; H 0.4863 0.7563 0.4489; H 0.3951 0.6057 0.3971; H 0.5274 0.6589 0.5043; H 0.9430 0.8150 0.8456; H 0.8704 0.6832 0.8690; H 0.0256 0.7104 0.8266; H 0.7815 0.6922 0.6052; H 0.9729 0.7175 0.6688; H 0.8893 0.8199 0.6923; H 0.4437 0.6550 0.9307; H 0.2382 0.5987 0.9055; H 0.3336 0.7333 0.8915; H 0.1562 0.6553 0.7287; H 0.0629 0.5265 0.7514; H 0.1413 0.5222 0.6653; H 0.3117 0.4714 0.0068; H 0.2484 0.3308 0.0255; H 0.3505 0.2529 0.9133; H 0.4148 0.3933 0.8934; H 0.8279 0.7590 0.2761; H 0.9393 0.6786 0.3196; H 0.7533 0.6116 0.3988; H 0.6427 0.6931 0.3566; H 0.7866 0.2589 0.7761; H 0.8151 0.3887 0.7414; H 0.9160 0.5087 0.8979; H 0.8849 0.3773 0.9310; H 0.1472 0.3861 0.8530; H 0.8746 0.8738 0.4253; H 0.6027 0.3020 0.8465; H 0.8875 0.1100 0.6820; H 0.9176 0.0522 0.9552; H 0.1379 0.9254 0.6679; H 0.2157 0.6857 0.4484; H 0.7789 0.5780 0.7109; H 0.3204 0.5025 0.7901"}, "gas": {"Y(C12H19N2)3": {"search": "The learned potential OrbMol-v2 relaxed 40 shaken starts, with any groups turned, and no other isomer tried. DFT relaxed the shape that it has in the crystal's start, and the potential's lowest. They ended within 0.3 kJ/mol.", "ligand_atoms_at_bonding_distance": "Y has 6 N", "dipole_D": 1.48, "structure_Å": "Y -0.051 -0.075 0.199; N 0.420 0.367 -2.100; N 0.101 2.117 -0.663; N -2.375 -0.505 -0.049; N -0.890 -2.239 -0.119; N 1.994 -0.169 1.377; N 0.058 0.045 2.568; C 1.068 3.441 -3.791; C -3.892 -3.328 -1.622; C 2.847 -0.034 4.800; C 0.770 2.624 -2.939; C -3.109 -2.605 -1.033; C 2.156 -0.068 3.798; C -0.281 -1.373 -3.658; C 2.120 -0.590 -3.612; C -1.153 4.245 -0.740; C 0.372 3.669 1.184; C -3.996 1.162 0.653; C -3.503 0.807 -1.800; C -1.080 -4.519 0.794; C 0.981 -3.745 -0.431; C 3.921 1.362 1.266; C 3.873 -0.801 -0.026; C -1.434 1.334 4.020; C -1.739 -1.156 3.693; C 0.628 5.749 -4.774; C 2.050 5.734 -4.306; C -4.224 -5.150 -3.368; C -4.690 -5.708 -2.059; C 4.986 -0.794 5.959; C 5.047 0.699 5.851; C 1.399 4.431 -4.764; C -4.785 -4.204 -2.309; C 3.687 0.010 5.952; C 0.653 -0.182 -3.431; C 0.141 3.533 -0.321; C -3.627 0.140 -0.423; C -0.540 -3.634 -0.339; C 3.444 -0.098 1.260; C -0.728 -0.007 3.791; C 0.425 1.693 -1.899; C -2.130 -1.780 -0.381; C 1.392 -0.065 2.579; H -0.132 -1.801 -4.663; H -1.334 -1.070 -3.560; H -0.088 -2.161 -2.913; H 2.786 0.272 -3.455; H 2.296 -0.986 -4.626; H 2.392 -1.372 -2.885; H -1.330 4.135 -1.821; H -2.014 3.812 -0.205; H -1.105 5.321 -0.503; H -0.452 3.193 1.741; H 1.310 3.176 1.483; H 0.421 4.728 1.481; H -4.120 0.674 1.631; H -3.198 1.918 0.747; H -4.933 1.682 0.398; H -2.685 1.547 -1.789; H -4.438 1.322 -2.076; H -3.278 0.058 -2.575; H -0.642 -4.202 1.755; H -0.824 -5.578 0.624; H -2.174 -4.434 0.871; H 1.373 -3.138 -1.263; H 1.294 -4.789 -0.587; H 1.443 -3.380 0.503; H 3.475 1.904 0.415; H 3.616 1.868 2.195; H 5.018 1.422 1.181; H 3.554 -1.855 -0.024; H 4.967 -0.768 -0.148; H 3.415 -0.306 -0.898; H -0.699 2.148 4.117; H -2.046 1.305 4.936; H -2.096 1.566 3.170; H -2.388 -1.014 2.812; H -2.372 -1.204 4.594; H -1.220 -2.120 3.576; H 0.404 6.177 -5.752; H -0.158 5.857 -4.027; H 2.240 5.832 -3.237; H 2.820 6.151 -4.956; H -4.838 -5.311 -4.254; H -3.151 -5.093 -3.550; H -3.937 -6.034 -1.342; H -5.630 -6.259 -2.030; H 5.267 -1.261 6.903; H 5.196 -1.383 5.068; H 5.299 1.134 4.884; H 5.371 1.274 6.718; H 1.717 4.053 -5.740; H -5.786 -3.810 -2.500; H 3.174 0.101 6.913; H 0.419 0.590 -4.192; H 0.986 4.020 -0.851; H -4.433 -0.619 -0.478; H -0.979 -3.993 -1.295; H 3.916 -0.618 2.120; H -0.062 -0.199 4.655"}}}, "run_times": ["r²SCAN single point on a molecule, to choose its spin, in VASP (100 atoms): 193 s on 32 vCPUs (AMD EPYC).", "rev-vdW-DF2 relaxation of a crystal and its cell in VASP (200 atoms): 4,857 s on 16 vCPUs (Intel Xeon).", "single points on a crystal, up to r²SCAN+rVV10, in VASP (200 atoms): 1,164 s on 16 vCPUs (Intel Xeon).", "single points on a crystal, up to PBE0, in VASP (200 atoms): 3,596 s on 32 vCPUs (AMD EPYC).", "rev-vdW-DF2 single point on a molecule in its crystal's shape, in VASP (100 atoms): 269 s on 32 vCPUs (AMD EPYC).", "a search of a molecule's shapes, with the learned potential OrbMol-v2 (100 atoms): 465 s on 8 vCPUs (Intel Xeon).", "rev-vdW-DF2 relaxation of a molecule in VASP, 2 runs (100 atoms): 2,783 to 8,172 s each on 32 vCPUs (AMD EPYC, Intel Xeon).", "single points on a molecule, up to r²SCAN+rVV10, in VASP (100 atoms): 936 s on 32 vCPUs (AMD EPYC).", "single points on a molecule, up to PBE0, in VASP (100 atoms): 946 s on 32 vCPUs (AMD EPYC)."]}